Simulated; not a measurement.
{"formula": "MnP2O7", "space_group": "P2_1/c", "property": "surface energy and band edges", "of": {"face": "(0 0 1)", "termination": "O, with PO2 at 1.41 Å and 2 O at 1.94 Å beneath it as cut"}, "method": {"name": "r²SCAN+U (U = 1.7 eV on Mn) on a slab, with HSE06 for the band edges that are marked so", "program": "dft"}, "notes": ["The cut isn't flat, but goes round some atoms.", "The cut breaks 6.7 Mn–O (1.87 to 1.90 Å) bonds per nm², for the two new faces together.", "With a U, the d or f electrons at a face may have several states, and no other was sought.", "The slab is bare and stoichiometric. A learned potential (PET-OMat) chose its cut and starting positions, from which r²SCAN+U relaxed it, with its middle held.", "The remaining notes are on the crystal's structure and ground state.", "In our tests on oxides, the gap in r²SCAN with a U missed measured ones by 0.5 eV on average, and was about as often too wide as too narrow.", "r²SCAN+U can choose the wrong magnetic order, or give one to a crystal that really has none."], "caution": "Some of these results are doubtful; see the notes after them.", "values": {"surface_energy_J_per_m2": null, "ionisation_energy_eV": null, "electron_affinity_eV": null}, "structure": {"cell": {"a": 4.801, "b": 12.35, "c": 9.007, "beta": 120.79}, "sites": [["Mn", "4e", 0.1236, 0.1491, 0.3416], ["P", "4e", 0.2767, 0.6953, 0.5607], ["P", "4e", 0.3883, 0.0186, 0.6967], ["O", "4e", 0.0218, 0.1878, 0.1184], ["O", "4e", 0.1708, 0.533, 0.2554], ["O", "4e", 0.2066, 0.7391, 0.1808], ["O", "4e", 0.2105, 0.1076, 0.5643], ["O", "4e", 0.3326, 0.5737, 0.6325], ["O", "4e", 0.4153, 0.2307, 0.9336], ["O", "4e", 0.4631, 0.0629, 0.3666]], "relaxed_in": "r²SCAN+U (U = 1.7 eV on Mn)", "starting_structure": "a calculated one from the Materials Project", "slab": {"atoms": 240, "thickness_A": 23.2, "surface_cell": {"a": 9.6, "b": 12.35, "gamma": 90.0}}}, "ground_state": {"method": "r²SCAN+U", "program": "dft", "energy_above_hull_meV_per_atom": 0, "magnetic_order": "antiferromagnetic"}, "notes_on_the_results": {"notes": ["The slab, or the cell that it's set against, may not have kept the crystal's state of spins and orbitals, since the slab has under a quarter of that cell's gap. So its figures are unreliable, and none is given as a value."], "on_the_method": {"known_error": "None applies, since it gives no value."}}, "run_times": {"this_property": ["The learned potential PET-OMat, first guess at the structure, which DFT may not use (80 atoms): 20 s on 4 vCPUs (AMD EPYC).", "The learned potential PET-OMat, screening and relaxations of candidate slabs, 5 runs: from 15 s (at most 96 atoms) to 9.8 min (at most 200 atoms, 4 faces) on 16 vCPUs, summing to 26 min.", "r²SCAN+U relaxation in a fixed cell, 6 runs (spin-polarised, cell with vacuum): from 1.9 min (160 atoms, 4 k-points, 8 steps) to 22 min (160 atoms, 12 k-points, 8 steps) on 16 vCPUs, summing to 50 min.", "r²SCAN+U relaxation in a fixed cell, 2 runs (240 atoms, 12 k-points, spin-polarised, cell with vacuum): 14 min (7 steps) and 19 min (6 steps) on 32 vCPUs (Intel Xeon).", "r²SCAN+U single point, 11 runs (spin-polarised): from 52 s (80 atoms, 18 k-points) to 39 min (240 atoms, 24 k-points, cell with vacuum) on 16 vCPUs, summing to 1.7 h.", "r²SCAN+U single point (240 atoms, 30 k-points, spin-polarised, cell with vacuum): 21 min on 32 vCPUs (Intel Xeon).", "r²SCAN+U single point with band energies (240 atoms, 30 k-points, bands at 14 k-points, spin-polarised, cell with vacuum): 39 min on 32 vCPUs (Intel Xeon).", "r²SCAN+U single point with band energies, 3 runs (spin-polarised): from 16 s (80 atoms, 12 k-points, bands at 1 k-point) to 20 min (240 atoms, 24 k-points, bands at 14 k-points, cell with vacuum) on 16 vCPUs, summing to 33 min.", "HSE06 single point with band energies (80 atoms, 6 k-points, bands at 5 k-points, spin-polarised): 2.5 min on 32 vCPUs (Intel Xeon).", "HSE06 single point, 2 runs (160 atoms, 6 k-points, spin-polarised, cell with vacuum): 33 to 48 min each on 32 vCPUs (Intel Xeon).", "HSE06 single point (80 atoms, 4 k-points, spin-polarised, cell with vacuum): 9.8 min on 16 vCPUs (Intel Xeon).", "Together these used 153 vCPU-hours.", "These runs were for 3 cuts of its faces together."]}}